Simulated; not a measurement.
{"formula": "Li2AgSbS4", "space_group": "I-4", "property": "phonon spectrum", "method": {"name": "harmonic phonons by finite displacements in r²SCAN", "program": "The DFT code for the forces and phonopy 4.13 for the interpolation, with our own scripts for the force constants and sums", "known_error": "In our tests of r²SCAN on insulators without moments, the highest optical frequency at Γ, without any longitudinal shift, was typically 1.3% from the measured one (91 crystals) and the entropy at 298 K 1.2% (62), with nine in ten within about 6 and 4%, but one soft polar mode was 30% too low."}, "notes": ["The force constants are from frozen waves at 4 distinct wavevectors, on a superlattice that is at least 11 Å across.", "The LO–TO splitting is from Born charges and ε∞ found by perturbation theory with r²SCAN.", "The optical frequencies at Γ are without the shift of the longitudinal modes.", "The sums over the modes are given whether or not the crystal survives to each temperature, and leave out anharmonicity and thermal expansion.", "An instability between the calculated wavevectors could be missed, as could a weak one to a uniform strain.", "The Debye temperature is that of a Debye spectrum with the same mean frequency, and can lie far from the usual one, which rests on the sound waves.", "The dispersion's lines are in the reciprocal axes of the conventional cell, and run from Γ up to the wave that doubles the primitive cell. A point with * is interpolated, which is least sure for the lowest branches, and can make a real mode imaginary. At ζ = 0 the longitudinal modes have their shift for that direction.", "Wavevectors q are in the reciprocal axes of the conventional cell.", "The values leave out spin–orbit coupling.", "The remaining notes are on the crystal's structure and ground state.", "r²SCAN puts Cu's and Ag's filled d levels too high, so such a compound's gap is typically 0.6 to 1.1 eV too narrow, and can close."], "values": {"has_imaginary_modes": false, "highest_frequency_cm-1": 405, "optical_frequencies_at_gamma_cm-1": [54, 54, 73, 129, 129, 139, 198, 198, 198, 225, 228, 300, 300, 338, 345, 355, 355, 358, 364, 364, 365], "highest_longitudinal_frequency_at_gamma_cm-1": 405, "frequencies_at_zone_boundary_cm-1": {"q = (1/2, 0, 1/2)": [38, 41, 48, 65, 83, 90, 106, 132, 153, 172, 202, 210, 216, 224, 308, 312, 317, 339, 357, 359, 366, 367, 375, 392], "q = (1/2, 1/2, 0)": [39, 43, 46, 57, 69, 76, 110, 121, 155, 172, 182, 217, 226, 246, 302, 303, 327, 342, 361, 362, 364, 365, 367, 382], "q = (0, 0, 1)": [40, 40, 51, 65, 65, 96, 111, 111, 136, 166, 198, 198, 225, 246, 302, 302, 331, 336, 359, 359, 369, 369, 386, 393]}, "dispersion_cm-1": {"(ζ, 0, 0)": {"ζ = 0": [0, 0, 0, 54, 54, 73, 129, 130, 139, 198, 198, 202, 225, 228, 300, 316, 338, 345, 355, 358, 360, 364, 365, 404], "ζ = 1/4*": [29, 30, 44, 55, 64, 76, 114, 129, 151, 189, 200, 203, 222, 225, 303, 314, 330, 341, 357, 358, 364, 365, 366, 401], "ζ = 1/2*": [39, 44, 46, 66, 77, 92, 104, 133, 155, 171, 201, 210, 216, 223, 308, 312, 317, 337, 356, 361, 366, 370, 372, 391], "ζ = 3/4*": [40, 43, 49, 69, 75, 87, 107, 126, 152, 158, 200, 204, 221, 237, 303, 305, 330, 333, 358, 362, 368, 372, 383, 385], "ζ = 1": [40, 40, 51, 65, 65, 96, 111, 111, 136, 166, 198, 198, 225, 246, 302, 302, 331, 336, 359, 359, 369, 369, 386, 393]}, "(ζ, ζ, 0)": {"ζ = 0": [0, 0, 0, 54, 54, 73, 129, 130, 139, 198, 198, 202, 225, 228, 300, 316, 338, 345, 355, 358, 360, 364, 365, 404], "ζ = 1/8*": [18, 26, 36, 55, 58, 74, 120, 128, 147, 193, 197, 204, 223, 228, 301, 315, 334, 343, 356, 358, 362, 364, 365, 402], "ζ = 1/4*": [31, 42, 50, 60, 70, 78, 110, 125, 153, 182, 193, 208, 220, 234, 303, 314, 328, 340, 358, 358, 363, 365, 368, 395], "ζ = 3/8*": [38, 44, 48, 66, 66, 79, 108, 122, 154, 174, 185, 213, 224, 242, 302, 308, 327, 340, 359, 361, 363, 364, 370, 385], "ζ = 1/2": [39, 43, 46, 57, 69, 76, 110, 121, 155, 172, 182, 217, 226, 246, 302, 303, 327, 342, 361, 362, 364, 365, 367, 382]}, "(0, 0, ζ)": {"ζ = 0": [0, 0, 0, 54, 54, 75, 129, 129, 141, 198, 198, 198, 225, 230, 300, 300, 340, 345, 355, 355, 364, 364, 364, 405], "ζ = 1/4*": [16, 16, 30, 55, 55, 74, 126, 126, 139, 194, 198, 198, 224, 234, 300, 300, 339, 342, 356, 356, 365, 365, 368, 403], "ζ = 1/2*": [29, 29, 50, 58, 58, 76, 121, 121, 136, 184, 198, 198, 224, 239, 301, 301, 335, 339, 357, 357, 366, 366, 375, 400], "ζ = 3/4*": [37, 37, 52, 62, 62, 89, 114, 114, 135, 172, 198, 198, 225, 244, 302, 302, 332, 337, 358, 358, 368, 368, 382, 396], "ζ = 1": [40, 40, 51, 65, 65, 96, 111, 111, 136, 166, 198, 198, 225, 246, 302, 302, 331, 336, 359, 359, 369, 369, 386, 393]}}, "density_of_states": {"bin_width_cm-1": 25, "percent_of_modes": [0, 12, 7, 6, 5, 4, 5, 6, 9, 4, 0, 0, 10, 7, 20, 5, 0]}, "mean_frequency_cm-1": 219, "mean_frequency_by_element_cm-1": {"Li": 311, "Ag": 68, "Sb": 156, "S": 226}, "debye_temperature_of_the_mean_frequency_K": 420, "widest_gap_cm-1": 54, "branch_groups": [{"branches": 6, "range_cm-1": [0, 96], "kinetic_energy_percent": {"Ag": 42, "Sb": 28, "S": 27}}, {"branches": 8, "range_cm-1": [102, 246], "kinetic_energy_percent": {"S": 78}}, {"branches": 4, "range_cm-1": [300, 345], "kinetic_energy_percent": {"Li": 67, "S": 32}}, {"branches": 6, "range_cm-1": [355, 405], "kinetic_energy_percent": {"S": 48, "Li": 40, "Sb": 12}}], "zero_point_energy_meV_per_atom": 40.7, "vibrational_free_energy_meV_per_atom": {"50 K": 40, "100 K": 36, "200 K": 18, "298 K": -10, "600 K": -135, "1000 K": -359}, "vibrational_entropy_J_per_K_mol_atoms": {"50 K": 4.7, "100 K": 11.2, "200 K": 22.5, "298 K": 31.0, "600 K": 47.3, "1000 K": 59.8}, "isochoric_heat_capacity_J_per_K_mol_atoms": {"50 K": 6.7, "100 K": 12.6, "200 K": 19.7, "298 K": 22.2, "600 K": 24.2, "1000 K": 24.7}, "isochoric_specific_heat_at_298_K_J_per_g_K": 0.479, "mean_on_site_force_constant_N_per_m": {"Li": 42, "Ag": 47, "Sb": 288, "S": 118}, "rms_displacement_along_one_axis_at_298_K_Å": {"Li": 0.162, "Ag": 0.177, "Sb": 0.112, "S": 0.133}, "rms_displacement_along_one_axis_at_0_K_Å": {"Li": 0.097, "Ag": 0.056, "Sb": 0.04, "S": 0.058}, "rms_displacement_by_axis_at_298_K_Å": {"Li": {"c": 0.165, "perpendicular to c": 0.161}, "Ag": {"c": 0.166, "perpendicular to c": 0.182}, "Sb": {"c": 0.109, "perpendicular to c": 0.113}, "S": {"c": 0.134, "perpendicular to c": 0.132}}}, "structure": {"cell": {"a": 5.679, "c": 11.249}, "sites": [["Li", "2a", 0, 0, 0], ["Li", "2c", 0, 0.5, 0.25], ["Ag", "2b", 0, 0, 0.5], ["Sb", "2d", 0, 0.5, 0.75], ["S", "8g", 0.2308, 0.2515, 0.8709]], "relaxed_in": "r²SCAN", "starting_structure": "a calculated one from the Alexandria database"}, "ground_state": {"method": "r²SCAN", "program": "dft", "energy_above_hull_meV_per_atom": 10, "magnetic_order": "none"}, "notes_on_the_results": {"notes": ["The zone's boundary is listed only where a wave doubles the cell. The softest mode there has 60% of its kinetic energy on Ag, 20% on Sb and 19% on S. Ag moves furthest."]}, "run_times": {"this_property": ["r²SCAN single point, 15 runs (8 atoms, 128 k-points): 15 to 23 s each on 4 vCPUs (Intel Xeon), summing to 5.4 min.", "r²SCAN single point, 44 runs (16 atoms, 64 k-points): 8 to 22 s each on 16 vCPUs (Intel Xeon), summing to 7.8 min.", "r²SCAN DFPT permittivity and Born charges with their ground state (8 atoms, 75 k-points, further k-points of its own for the field's response): 13 s on 16 vCPUs (Intel Xeon).", "phonopy, phonon spectrum and thermal properties from given force constants (8 atoms): 2 s on 4 vCPUs (AMD EPYC).", "phonopy, phonon density of states from given force constants (8 atoms): 2 s on 4 vCPUs (AMD EPYC).", "phonopy, phonon dispersion from given force constants (8 atoms): 2 s on 4 vCPUs (AMD EPYC).", "Together these used 2.5 vCPU-hours."]}}